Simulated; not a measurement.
{"formula": "Sr2La2MgMnO8", "space_group": "P4/mmm", "property": "band gap", "method": {"name": "HSE06, without phonons or spin–orbit coupling", "program": "dft", "known_error": "In our tests on 44 magnetic insulators of 3d metals, HSE06 missed the measured gap, mostly an edge of absorption, by 0.7 eV on average, and was usually too wide."}, "notes": ["Whether the gap is direct is judged in the zone of the magnetic cell, which is twice as large as the crystal's primitive cell and folds its bands.", "HSE06 can hold up moments and open a false gap in a compound that is really a metal, as many with one d electron or a mixed valence are.", "The remaining notes are on the crystal's structure and ground state.", "r²SCAN+U can choose the wrong magnetic order, or give one to a crystal that really has none."], "structure": {"cell": {"a": 3.819, "c": 12.6}, "sites": [["Sr", "2g", 0, 0, 0.3604], ["La", "2h", 0.5, 0.5, 0.139], ["Mg", "1a", 0, 0, 0], ["Mn", "1d", 0.5, 0.5, 0.5], ["O", "2e", 0, 0.5, 0.5], ["O", "2f", 0, 0.5, 0], ["O", "2g", 0, 0, 0.1718], ["O", "2h", 0.5, 0.5, 0.3439]], "relaxed_in": "r²SCAN+U (U = 1.7 eV on Mn)", "starting_structure": "a calculated one from the Alexandria database"}, "values": {"band_gap_eV": 1.58, "gap_type": "direct", "least_direct_gap_eV": 1.58, "sizes_of_the_largest_moments_within_atomic_spheres_μB": {"Mn": 2.62}}, "ground_state": {"method": "r²SCAN+U", "program": "dft", "energy_above_hull_meV_per_atom": 78, "band_gap_eV": 0.53, "magnetic_order": "antiferromagnetic"}, "notes_on_the_results": {"notes": ["The remaining notes are on the crystal's structure and ground state.", "The crystal lies 78 meV per atom above another structure of this formula, one from the Materials Project in space group Pmm2."]}, "run_times": {"this_property": ["HSE06 single point with band energies (28 atoms, 25 k-points, bands at 5 k-points, spin-polarised): 2.2 min on 16 vCPUs (AMD EPYC)."]}}